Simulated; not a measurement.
{"formula": "InBr3", "space_group": "C2/m", "property": "relaxed structure and ground state", "method": {"name": "BEEF-vdW", "program": "VASP 6.6.1", "in_general": "The crystal is relaxed with density functional theory in VASP, a plane-wave PAW code, using BEEF-vdW, a nonlocal van der Waals functional that was trained on molecules, solids and surfaces, with spin. DFT starts from a learned potential's guess (PET-MAD or PET-OMat) where that lies near the starting structure, and from the starting structure too where the guess goes far. A few collinear magnetic orders are tried wherever a moment survives, and the relaxation keeps the starting symmetry unless such an order lowers it. All this is at 0 K, for perfectly ordered crystals, without zero-point energy, spin–orbit coupling or a Hubbard U. VASP gives the energies, forces and stresses, and our own optimiser moves the atoms and the cell, with the stress corrected for the finite cutoff."}, "structure": {"cell": {"a": 6.956, "b": 12.036, "c": 7.102, "beta": 108.66}, "sites": [["In", "4g", 0, 0.1666, 0], ["Br", "4i", 0.2216, 0, 0.2368], ["Br", "8j", 0.2473, 0.1764, 0.7666]], "relaxed_in": "BEEF-vdW", "starting_structure": "a measured one from the Crystallography Open Database", "before_relaxation": {"space_group": "C2/m", "cell": {"a": 6.646, "b": 11.641, "c": 6.633, "beta": 108.99}, "sites": [["In", "4g", 0, 0.1666, 0], ["Br", "4i", 0.2309, 0, 0.2462], ["Br", "8j", 0.2466, 0.1746, 0.7579]]}}, "values": {"volume_Å3_per_atom": 35.21, "density_g_per_cm3": 4.18, "formation_energy_eV_per_atom": -0.848, "band_gap_eV": 2.34, "least_direct_gap_eV": 2.47, "magnetic_order": "none"}, "measured": ["Measured at an unlisted temperature: a = 6.646 Å, b = 11.641 Å, c = 6.633 Å and β = 108.99° (Staffel and Meyer, Zeitschrift für anorganische und allgemeine Chemie 563, 27, 1988; COD 1539511). The relaxed volume is 16.1% larger. In the measured cell, the relaxed fractional coordinates put every atom within 0.08 Å of its measured place."], "notes_on_the_results": {"notes": ["Relaxed InBr₃: space group C2/m, 8 atoms in the primitive cell, 35.21 Å³ per atom, 4.18 g/cm³", "Neighbours: In has 6 Br at 2.75 Å [InBr₆ octahedron, angles 86 to 94°]. Br1 has 2 In at 2.75 Å (94° apart). Br2 has 2 In at 2.75 Å (94° apart).", "The strongest bonds, judged by their lengths, form layers, and the shortest contact between those is Br–Br at 4.19 Å.", "Formation energy: −0.848 eV per atom, from tetragonal In (space group I4/mmm) and solid Br₂ (space group Cmce).", "Magnetism: no moments survive from a start with parallel spins.", "Band gap (BEEF-vdW): 2.34 eV, indirect, from the zone-boundary point k = (0, 1, 0) to Γ. The least direct gap is 2.47 eV, at Γ. Here k is in the reciprocal axes of the conventional cell."]}, "run_times": {"this_calculation": ["VASP, BEEF-vdW single point (8 atoms, 3×3×3 k-mesh, spin-polarised, light settings): 61 s on 16 vCPUs (Intel Xeon).", "The learned potential PET-OMat, finite-difference Hessian to precondition DFT's relaxation, 2 runs (8 atoms): 7 to 9 s each on 4 vCPUs (AMD EPYC).", "VASP, BEEF-vdW relaxation, 2 runs (8 atoms, 3 steps): 2.5 min (3×3×3 k-mesh) and 4.5 min (84 k-points) on 16 vCPUs (AMD EPYC).", "VASP, BEEF-vdW single point with band energies (8 atoms, 32 k-points, bands at 94 k-points): 1.8 min on 16 vCPUs (AMD EPYC).", "Together these used 2.6 vCPU-hours."]}}